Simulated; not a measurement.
{"material": "amorphous In₁₀S₇₁Se₁₉", "family": "infrared chalcogenide glasses", "design": {"base": "S", "second": "Se", "second_percent": 19, "third": "In", "third_percent": 10, "fourth": null, "fourth_percent": 0}, "nominal_atomic_percent": {"In": 10.0, "S": 71.0, "Se": 19.0}, "method": "One cell of this glass. A learned potential (a NEP) made a melt of about 100 atoms at 1400 K. The DFT code then cooled it on r²SCAN+rVV10's own forces, from 1200 to 300 K at 14 K/ps under 0.3 GPa, at Γ, with large-core PAW datasets, a cutoff of 300 eV, a smearing of 0.15 eV, steps of 7 fs and a loose convergence of the electrons. It then relaxed the atoms and the volume at 0 K, with its usual datasets. One cell's values scatter about the glass's. The load was chosen to bring six trial glasses near their measured densities when a learned potential cooled them. So fast a quench leaves more disorder than a real glass has, and the composition may really crystallise or unmix. The DFT code calculated the cells in r²SCAN+rVV10 at Γ, without spin. A cell counts as relaxed if no force is over 0.15 eV/Å. A learned potential proposes how the ions follow a strain or a field, and directions in which it slides are pinned. That can leave one cell's modulus a fifth too high. The moduli are Voigt's averages, an upper bound. Neighbours are counted within 0.4 Å of the sum of their covalent radii but not across four-membered rings, and their means are over the atoms. The mean bond length averages each kind of bond's median. The formation energy is from the elements' crystals, in the same build and at the same cutoff but on their own k-meshes, with no correction. The electrons' responses are plain r²SCAN's. ε∞ and the Born charges are by perturbation theory, on a shifted 2×2×2 mesh. The spectrum is the DFT code's, of independent electrons on a 2×2×2 mesh, with the empty bands raised by HSE06's shift. Tauc's line is fitted where α is 100,000 to 400,000 per cm. The index is at 1550 nm, from that spectrum alone. The index leaves out the defects' absorption, below the Tauc gap or under 0.25 eV in r²SCAN. From that cut up to the foot of the range of Tauc's fit, or to 0.2 eV above the cut if that is higher, ε₂ is capped by a curve of Tauc's form, (1 − cut/E)², which is scaled to meet the spectrum there, so that ε₂ falls to zero with no step. That shape is a choice. The cut, and the share of ε₂ that the cap keeps, are the whole glass's. A nearly gapless cell's index can be a fifth from the others'.", "check_against_measurements": "None of these values has been checked against measurements.", "atoms_in_the_cell": {"In": 10, "S": 71, "Se": 19}, "density_g_per_cm3": 2.911, "youngs_modulus_gpa": null, "mean_coordination": 2.34, "mean_bond_length_angstrom": 2.273, "formation_energy_ev_per_atom": -0.064, "static_dielectric_constant": 7.315, "refractive_index": 2.232, "tauc_gap_ev": 2.069, "bulk_modulus_gpa": null, "shear_modulus_gpa": null, "electronic_dielectric_constant": 5.225, "hse06_gap_between_levels_at_gamma_ev": 2.205, "failures": [], "structure_relaxed_by_dft": {"cubic_cell_side_angstrom": 14.11, "positions_angstrom": {"In": [[4.999, 3.747, 0.841], [5.238, 2.469, 8.507], [1.808, 9.51, 10.241], [4.792, 11.965, 9.693], [5.822, 13.283, 6.147], [7.957, 11.053, 9.118], [5.64, 6.855, 7.401], [5.829, 8.735, 12.029], [11.385, 4.431, 7.301], [2.595, 4.796, 8.293]], "S": [[4.432, 7.198, 0.762], [13.721, 13.37, 12.81], [4.706, 11.733, 2.444], [4.137, 1.01, 6.681], [11.761, 4.555, 9.778], [9.128, 12.241, 13.7], [5.699, 3.526, 12.604], [8.684, 2.367, 13.774], [0.841, 5.87, 10.134], [11.482, 12.753, 3.071], [0.732, 3.399, 7.322], [2.074, 1.447, 13.439], [12.23, 12.638, 11.574], [10.437, 8.756, 13.492], [6.48, 10.983, 11.201], [3.909, 0.666, 12.924], [10.086, 5.257, 1.847], [9.473, 1.118, 12.333], [2.086, 2.203, 1.244], [10.224, 14.067, 2.116], [2.248, 6.485, 6.244], [12.152, 10.638, 7.584], [13.721, 3.999, 4.1], [13.674, 4.361, 13.035], [6.129, 2.417, 2.571], [7.698, 3.941, 12.882], [7.969, 1.806, 5.861], [8.284, 13.552, 12.331], [12.939, 6.209, 10.051], [13.764, 10.748, 1.613], [10.46, 5.441, 13.879], [5.52, 12.356, 0.681], [1.021, 8.32, 13.598], [13.61, 6.037, 3.817], [9.616, 1.503, 7.101], [6.773, 9.496, 7.513], [5.287, 3.278, 4.26], [3.298, 2.878, 10.114], [6.648, 13.216, 8.566], [7.606, 0.09, 4.755], [1.85, 1.419, 9.659], [4.421, 11.257, 5.965], [11.845, 6.711, 6.534], [3.879, 7.554, 5.692], [4.838, 10.209, 7.669], [10.63, 3.373, 2.424], [8.627, 12.936, 1.464], [3.676, 7.836, 11.033], [13.535, 9.832, 3.462], [6.18, 8.425, 3.707], [2.607, 4.209, 1.151], [1.042, 10.4, 4.577], [7.36, 2.046, 9.61], [4.329, 6.458, 9.604], [12.862, 0.864, 13.748], [0.239, 2.539, 9.127], [1.734, 9.414, 7.763], [12.649, 13.382, 9.707], [0.735, 7.846, 7.014], [10.094, 10.596, 10.166], [5.011, 9.1, 0.24], [11.728, 6.516, 4.488], [4.876, 4.462, 7.142], [8.617, 8.065, 13.719], [3.691, 2.218, 4.99], [7.65, 9.733, 2.856], [11.304, 2.236, 6.165], [6.164, 6.158, 1.089], [11.737, 6.929, 13.652], [11.208, 9.404, 8.923], [8.108, 6.659, 7.242]], "Se": [[4.072, 13.629, 3.429], [8.537, 4.509, 7.388], [12.715, 2.496, 12.234], [9.188, 11.547, 5.642], [13.985, 9.129, 11.881], [13.757, 11.75, 8.654], [1.727, 13.607, 3.216], [11.114, 12.868, 5.23], [7.812, 7.179, 11.754], [6.782, 6.42, 3.356], [1.466, 4.924, 12.22], [2.409, 12.082, 10.334], [8.159, 4.072, 9.779], [9.574, 8.883, 3.261], [3.902, 12.585, 13.291], [12.821, 3.101, 2.285], [1.552, 10.062, 0.736], [0.872, 12.537, 5.106], [9.883, 9.334, 5.609]]}}, "notes_on_the_results": {"why_null": "Values of youngs_modulus_gpa, bulk_modulus_gpa and shear_modulus_gpa that aren't known to be sound are left out."}, "run_times": ["melt and quench on a learned NEP in LAMMPS, and an anneal on PET-MAD-S 1.6, of which only 4 hot melts are used here, 6 runs (100 atoms): 745 to 1,237 s each on 4 vCPUs (AMD EPYC, Intel Xeon).", "r²SCAN+rVV10 dynamics in the DFT code, for one of a quench's four stages, 16 runs (100 atoms): 273 to 501 s each on one H100.", "r²SCAN+rVV10 relaxation, 4 runs (100 atoms): 198 to 485 s each on 8 vCPUs (Intel Xeon).", "r²SCAN optical spectrum and HSE06 levels in the DFT code, 4 runs (100 atoms): 103 to 165 s each on 16 vCPUs (Intel Xeon).", "r²SCAN+rVV10 elastic constants in the DFT code, with the ions' moves proposed by the learned potential PET-MAD-S 1.6, 4 runs (100 atoms): 182 to 238 s each on 16 vCPUs (AMD EPYC).", "r²SCAN response to a field in the DFT code, 3 runs (100 atoms): 15 to 17 s each on one H100.", "r²SCAN+rVV10 force constants in the DFT code, along moves proposed by the learned potential PET-MAD-S 1.6, 3 runs (100 atoms): 151 to 314 s each on 16 vCPUs (AMD EPYC, Intel Xeon)."]}